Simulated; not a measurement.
{"formula": "Na3USb3Se8", "space_group": "R-3m", "property": "Bader charges", "method": {"name": "r²SCAN+rVV10, with Bader's analysis of the density", "program": "our DFT code", "known_error": "In our tests on over 100 crystals, our DFT code's and VASP's mean charges of an element differed by 0.01 e in the median, and by about 0.3 e at most, in perchlorates, where our DFT code's match a calculation with all the electrons."}, "notes": ["A Bader charge is not an oxidation state: in a salt it's usually smaller, and in an alloy it also counts how the atoms share the space.", "Our own script averages the atoms' charges, and gives any maximum of the density on a bond between two like atoms of a non-metal or metalloid to those atoms.", "The values leave out spin–orbit coupling.", "The remaining notes are on the crystal's structure and ground state.", "A partly filled 5f shell has several states in r²SCAN, and a calculation can end in one that is up to 0.1 eV per atom above the lowest, with another gap and another ranking of the magnetic orders.", "The ground state's moments on uranium are the spins alone, without the orbital moments that spin–orbit coupling brings. The real moments on uranium, and their order, may be quite different, or they may vanish.", "r²SCAN puts the filled 5f levels of uranium too high and the empty ones too low, so the real gap may be much wider than r²SCAN's.", "The ground state's band edges weren't searched for again with spin–orbit coupling, so its gap with that may be too wide. The ground state's two gaps alone don't show whether spin–orbit coupling has inverted the bands.", "With spin–orbit coupling a gap in r²SCAN+rVV10 is usually too narrow, unless the bands are inverted, so it needn't be nearer the real one than the gap without.", "r²SCAN+rVV10 can choose the wrong magnetic order, or give one to a crystal that really has none."], "caution": "The crystal's structure or ground state is in some doubt; see the notes after the results.", "structure": {"cell": {"a": 8.25, "c": 20.706}, "sites": [["Na", "9d", 0.5, 0, 0.5], ["U", "3a", 0, 0, 0], ["Sb", "9e", 0.5, 0, 0], ["Se", "6c", 0, 0, 0.2541], ["Se", "18h", 0.1653, 0.8347, 0.0768]], "relaxed_in": "r²SCAN+rVV10", "starting_structure": "a calculated one from the Alexandria database"}, "values": {"mean_charges_e": {"Na": 0.85, "U": 1.95, "Sb": 1.09, "Se": -0.97}, "mean_basin_volumes_Å3": {"Na": 9.7, "U": 20.8, "Sb": 22.0, "Se": 36.2}}, "ground_state": {"method": "r²SCAN+rVV10", "program": "our DFT code", "energy_above_hull_meV_per_atom": null, "magnetic_order": "antiferromagnetic", "kind_of_order_is_decided_in_this_method": false}, "notes_on_the_results": {"notes": ["The remaining notes are on the crystal's structure and ground state.", "The magnetic order is undecided, since the states that were compared may fill their orbitals differently.", "Two rougher runs on one structure, from the same starting spins, ended 20 meV per atom apart, probably in different states of the electrons, so the differences between the crystal's magnetic orders are in doubt.", "In its magnetic order, a distortion strains the crystal by up to 0.3%, which is averaged out in the structure that is given."]}, "run_times": {"this_property": ["Our DFT code, r²SCAN+rVV10 single point with Bader charges (30 atoms, 60 k-points, spin-polarised): 46 min on 16 vCPUs (Intel Xeon)."]}}